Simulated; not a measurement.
{"formula": "NaZnPO4", "space_group": "P2_1/c", "property": "lattice thermal conductivity", "of": {"temperature_K": 300}, "method": {"name": "the phonons' Boltzmann equation with three-phonon, four-phonon and isotope scattering, and wave-like tunnelling between branches, on forces from r²SCAN", "program": "The DFT code, and phono3py 4.13, with our own scripts for the force constants, the four-phonon rates and the isotopes' scattering", "known_error": "In our test of r²SCAN near 300 K on 44 crystals that are bonded in three dimensions, it lay typically 13% above single crystals' measured values and 50% above polycrystals', and one in ten was off by a factor of 2. Our first tests had four-phonon rates from the quartic constants alone. With this record's method, on r²SCAN's or r²SCAN+rVV10's forces from the DFT code, 68 crystals' conductivities near 300 K lay a median of 12% above their measured values, and missed them by a factor of 1.3 on average. Most of those have no molecular ion."}, "notes": ["The crystal is taken as perfectly ordered, and any mixing of its elements on one kind of site, as in a solid solution, would usually lower the conductivity, and greatly if their masses differ widely.", "The conductivity is a mean over directions, for the perfect lattice as it is at 0 K, whether or not that survives to this temperature.", "The force constants were fitted to the forces in 70 randomly displaced supercells, with Born charges found by perturbation theory with r²SCAN.", "The strongest bonds set the cubic forces' share, which says little of a loosely held atom.", "The carriers' medians are weighted by the heat that each mode carries, and that of the free path needn't be the product of the other two. These medians follow whichever modes still carry the heat, so more scattering can raise them.", "Branches are counted from the lowest at each wavevector.", "The phonons' mesh has 225 wavevectors, and a listed mode's share of the heat is that of all its equivalent wavevectors together. The modes nearest Γ also stand for the longer waves that the mesh misses, so their shares, and those of the lowest frequencies, depend on the mesh.", "Tunnelling between branches is in the conductivity, and is left out of the shares of the heat and of the medians.", "An element's sites are numbered in the order in which the structure lists them.", "Wavevectors q are in the reciprocal axes of the conventional cell.", "The remaining notes are on the crystal's structure and ground state.", "The gap in r²SCAN is typically 20 to 30% too narrow, by our tests."], "structure": {"cell": {"a": 5.201, "b": 9.957, "c": 8.991, "beta": 124.95}, "sites": [["Na", "4e", 0.2007, 0.1164, 0.4841], ["Zn", "4e", 0.3019, 0.6699, 0.5068], ["P", "4e", 0.4202, 0.0983, 0.2195], ["O", "4e", 0.1126, 0.1265, 0.202], ["O", "4e", 0.3055, 0.6441, 0.087], ["O", "4e", 0.4164, 0.1745, 0.0701], ["O", "4e", 0.4724, 0.553, 0.714]], "relaxed_in": "r²SCAN", "starting_structure": "a calculated one from the Materials Project"}, "values": {"conductivity_W_per_m_K": 2.3, "conductivity_by_axis_W_per_m_K": {"a": 2.1, "b": 2.2, "c": 2.5}, "principal_conductivities_W_per_m_K": [2.0, 2.2, 2.6], "isotopically_pure_conductivity_W_per_m_K": 2.3, "conductivity_in_100_nm_grains_W_per_m_K": 1.7, "conductivity_by_axis_within_one_100_nm_grain_W_per_m_K": {"a": 1.6, "b": 1.7, "c": 1.9}, "frequency_below_which_heat_is_carried_in_100_nm_grains_cm-1": {"50%": 51, "90%": 138}, "percent_of_heat_by_the_lowest_three_branches_in_100_nm_grains": 66, "lattice_thermal_diffusivity_mm2_per_s": 1.1, "isochoric_heat_capacity_MJ_per_m3_K": 2.13, "heat_carriers": {"median_free_path_nm": 27, "median_speed_km_per_s": 2.4, "median_lifetime_ps": 9.7, "percent_of_heat_capacity_that_carries_half_the_heat": 0.66}, "frequency_below_which_heat_is_carried_cm-1": {"50%": 43, "90%": 117}, "percent_of_heat_by_frequency_cm-1": {"0 to 20": 7, "20 to 40": 33, "40 to 60": 32, "60 to 80": 8, "80 to 100": 7, "100 to 120": 4, "120 to 140": 2, "140 to 160": 2, "over 160": 5}, "percent_of_heat_by_branch": {"1": 28, "2": 32, "3": 15, "4": 3, "5": 2, "6": 1, "7 to 84": 19}, "modes_that_carry_the_most_heat": [{"branch": 1, "at": "q = (0, 1/5, 0)", "equivalent_wavevectors": 2, "frequency_cm-1": 16, "speed_km_per_s": 2.4, "lifetime_ps": 74, "percent_of_heat": 3.3}, {"branch": 2, "at": "q = (1/9, 1/5, 0)", "equivalent_wavevectors": 4, "frequency_cm-1": 29, "speed_km_per_s": 2.8, "lifetime_ps": 24, "percent_of_heat": 2.9}, {"branch": 2, "at": "q = (1/9, 0, −1/5)", "equivalent_wavevectors": 2, "frequency_cm-1": 21, "speed_km_per_s": 2.6, "lifetime_ps": 48, "percent_of_heat": 2.9}, {"branch": 1, "at": "q = (1/9, 0, 0)", "equivalent_wavevectors": 2, "frequency_cm-1": 22, "speed_km_per_s": 2.6, "lifetime_ps": 46, "percent_of_heat": 2.9}, {"branch": 2, "at": "q = (1/9, 0, 0)", "equivalent_wavevectors": 2, "frequency_cm-1": 22, "speed_km_per_s": 2.6, "lifetime_ps": 44, "percent_of_heat": 2.8}, {"branch": 2, "at": "q = (0, 0, 1/5)", "equivalent_wavevectors": 2, "frequency_cm-1": 28, "speed_km_per_s": 3.0, "lifetime_ps": 32, "percent_of_heat": 2.8}, {"branch": 2, "at": "q = (0, 1/5, 0)", "equivalent_wavevectors": 2, "frequency_cm-1": 20, "speed_km_per_s": 3.0, "lifetime_ps": 38, "percent_of_heat": 2.5}, {"branch": 3, "at": "q = (1/9, 0, −1/5)", "equivalent_wavevectors": 2, "frequency_cm-1": 43, "speed_km_per_s": 5.0, "lifetime_ps": 10, "percent_of_heat": 2.5}], "heat_capacity_weighted_anharmonic_linewidth_percent_of_frequency": 3.2, "cubic_forces_at_classical_thermal_displacements_percent_of_harmonic": 15, "four_phonon_percent_of_heat_carrying_phonons_scattering": 11, "tunnelling_percent_of_conductivity": 14}, "ground_state": {"method": "r²SCAN", "program": "dft", "energy_above_hull_meV_per_atom": 0, "magnetic_order": "none"}, "notes_on_the_results": {"notes": ["The isotopes' scattering is by Tamura's formula, with each atom's density of modes from our own sum over 11,904 wavevectors, in place of phono3py's widths.", "The four-phonon rates are our own sum of the golden rule. Beside the quartic constants, their amplitude has the cubic ones in second order, which cancel much of the quartic term where stiff bonds swing.", "Resonances, which the three-phonon rates already count, are subtracted from the four-phonon ones, and a rate that then falls below zero is set to zero.", "The direction of the lowest principal value lies 11° from a.", "The conductivity would be 11% higher without four-phonon scattering, and 1% lower in the relaxation-time approximation.", "Our own correction for the longest sound waves, which phono3py's mesh samples poorly, gives 16% of the conductivity.", "The grains' walls are taken to scatter every phonon. The conductivity in grains includes 0.32 W/(m K) of tunnelling, which was calculated again with the walls' scattering added to the modes' widths. The values by axis within one grain include tunnelling.", "Tunnelling isn't calculated again for the mean values without four-phonon scattering and with one isotope of each element, but is held at 0.31 W/(m K).", "By the fitted force constants, the lowest optical mode at Γ is 67 cm⁻¹, moving the atoms mostly along a, with 44% of its kinetic energy on Zn, 35% on O (13% on O1 and 11% on O3) and 13% on P; and the lowest mode of the waves that double the cell, at q = (0, 1/2, 0), is 39 cm⁻¹, moving the atoms mostly along a, with 37% of its kinetic energy on Zn, 36% on O, 17% on P and 11% on Na. Under 40 cm⁻¹ the fit can be off by tens of cm⁻¹, and can hide a weak instability. A mode can be low because its atoms are heavy, so these shares needn't show which atom is held most loosely.", "A separate calculation of its harmonic spectrum, by frozen waves, found no imaginary mode at its own wavevectors."]}, "run_times": {"this_property": ["Drawing of randomly displaced supercells: 2 s on 4 vCPUs (AMD EPYC).", "r²SCAN single point, 74 runs: from 6 s (84 atoms, 3 k-points) to 28 s (140 atoms, 6 k-points) on 16 vCPUs (AMD EPYC), summing to 17 min.", "r²SCAN DFPT permittivity and Born charges with their ground state (28 atoms, 24 k-points, further k-points of its own for the field's response): 23 s on 16 vCPUs (AMD EPYC).", "phono3py and our own script, phonon Boltzmann transport with three-phonon scattering and randomly sampled four-phonon processes, after a fit of force constants to given forces (28 atoms, 225 three-phonon q-points): 16 min on 16 vCPUs (AMD EPYC).", "Together these used 8.9 vCPU-hours."]}}